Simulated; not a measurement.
{"formula": "SrYNi2P2", "space_group": "P6_3/mmc", "property": "electric field gradients and quadrupole couplings", "method": {"name": "r²SCAN", "program": "our DFT code", "known_error": "In our tests on 74 crystals, 83 quadrupole couplings of various elements lay typically 10% from the measured ones, and within 25% four times in five, though small ones can be far off."}, "notes": ["The gradients are for atoms at rest. Vzz is the tensor's principal value of largest size. A coupling is the size of eQVzz/h, for the isotope's tabulated quadrupole moment Q (Stone, IAEA, INDC(NDS)-0833, 2021).", "The gradient at Ni is less sure than the known error says. In our repeats of gradients over 0.3 × 10²¹ V/m² that passed our other checks, our DFT code's and VASP's sizes differed by over a quarter at 17 of 48 sites of Ni and 12 of 44 of Ir, against 4% of all others."], "caution": "Some of these results are doubtful; see the notes after them.", "values": {"sites": {"Sr": {"Vzz_1e21_V_per_m2": -5.61, "asymmetry": 0.0, "isotope": "87Sr", "quadrupole_coupling_size_MHz": 41.4, "highest_NQR_line_MHz": 6.89}, "Y": {"Vzz_1e21_V_per_m2": -1.91, "asymmetry": 0.0}, "Ni": {"Vzz_1e21_V_per_m2": 4.36, "asymmetry": 0.0, "Vzz_axis": "along c", "isotope": "61Ni", "quadrupole_coupling_size_MHz": 17.1, "highest_NQR_line_MHz": 8.54}, "P": {"Vzz_1e21_V_per_m2": -0.58, "asymmetry": 0.0}}}, "structure": {"cell": {"a": 3.897, "c": 16.687}, "sites": [["Sr", "2b", 0, 0, 0.25], ["Y", "2a", 0, 0, 0], ["Ni", "4f", "1/3", "2/3", 0.115], ["P", "4f", "1/3", "2/3", 0.6152]], "relaxed_in": "r²SCAN", "starting_structure": "a calculated one, made by putting other elements into a structure from the Materials Project or the Crystallography Open Database and relaxing it with the learned potential PET-OMat"}, "ground_state": {"method": "r²SCAN", "program": "our DFT code", "energy_above_hull_meV_per_atom": 14, "magnetic_order": "none"}, "notes_on_the_results": {"notes": ["At Ni, a coarser mesh of k-points changes the gradient by 5%.", "By Löwdin's projections, Ni's d orbitals hold 8.92 electrons, and dxy + dx²−y² − (dxz + dyz)/2 − dz² is −0.18, with z along the axis of Vzz. These counts move charge from anions to cations, so they compare only between sites with like neighbours, and to about 0.03 electron. A positive imbalance makes Vzz more positive, but uneven p orbitals, which aren't counted, often outweigh it.", "At Sr, Y and P, a coarser mesh of k-points may change the gradient by up to a quarter, or by 0.04 × 10²¹ V/m² where it is small."]}, "run_times": {"this_property": ["Our DFT code, r²SCAN single point with electric field gradients (12 atoms, 1,024 k-points): 10 s on 16 vCPUs (Intel Xeon).", "Our DFT code, r²SCAN single point with electric field gradients (12 atoms, 507 k-points): 21 s on 4 vCPUs (Intel Xeon).", "Our DFT code, r²SCAN single point (12 atoms, 507 k-points): 21 s on 4 vCPUs (Intel Xeon).", "Together these used 5.5 vCPU-minutes."]}}